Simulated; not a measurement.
{"formula": "RbIO2F2", "space_group": "Pca2_1", "property": "orbital make-up of the electronic states", "method": {"name": "r²SCAN, with Löwdin's projections of the states", "program": "our DFT code", "known_error": "In our tests on 61 crystals, our DFT code and VASP agreed within 0.05 eV on a centre and 1 point on a share nine times in ten, but another choice of orbitals often changes a share by 10 to 60% of itself, and typically moves a centre by 0.1 eV, or by 0.3 for an early metal's d and 0.7 for a metal's p."}, "notes": ["Our DFT code projects the states on free atoms' orbitals, made orthogonal by Löwdin's method, and our own script averages over energy, so counts and shares are approximate.", "A shell's centre is the mean energy of the middle 80% of its filled states, over all its element's atoms, and its marks are the means around their 10% and 90% points. Its count includes its share of the bonds, so a formally empty shell has one too.", "What a shell has below the lowest energy that is counted, as in the 2s bands of N, O and F, is left out, so its count can be short.", "Energies are from the valence-band top, and states are counted down to −12 eV, or −17 for Rb 4p. A shell may have gaps between its marks, so its centre is a mean and needn't be a level. Weight in a distant band can pull a mark far out, and the centre too.", "The shares of the highest filled and the lowest empty state are means over any states that are degenerate with them. Those within 0.3 eV can differ, since a flatter band nearby can outweigh that state.", "The rest of the states lies in shells that aren't named, such as most elements' outer s, or in no orbital, as between the atoms. Most metals' empty p shells aren't projected on, so their neighbours' counts and shares take in part of that weight.", "These states are calculated without spin–orbit coupling, which would split I 5p and Rb 4p.", "The remaining notes are on the crystal's structure and ground state.", "The gap of a halide in r²SCAN is typically 25 to 35% too narrow, by our tests.", "With spin–orbit coupling a gap in r²SCAN is usually too narrow, so it needn't be nearer the real one than the gap without."], "values": {"filled_shells": {"Rb 4p": {"electrons_per_atom": 6.0, "centre_eV": -7.98, "lower_mark_eV": -8.1, "upper_mark_eV": -7.8}, "I 5p": {"electrons_per_atom": 2.1, "centre_eV": -4.78, "lower_mark_eV": -7.4, "upper_mark_eV": -1.4}, "O 2p": {"electrons_per_atom": 4.9, "centre_eV": -1.64, "lower_mark_eV": -4.9, "upper_mark_eV": -0.3}, "F 2p": {"electrons_per_atom": 5.6, "centre_eV": -3.07, "lower_mark_eV": -5.7, "upper_mark_eV": -1.7}}, "shares_within_0.3_eV_of_the_valence_band_top_percent": {"O 2p": 71, "F 2p": 12, "I 5p": 6, "the rest": 11}, "shares_within_0.3_eV_of_the_conduction_band_bottom_percent": {"I 5p": 56, "O 2p": 20, "F 2p": 10, "the rest": 14}, "shares_of_the_highest_filled_state_percent": {"O 2p": 67, "F 2p": 12, "I 5p": 8, "the rest": 12}, "shares_of_the_lowest_empty_state_percent": {"I 5p": 58, "O 2p": 17, "F 2p": 11, "the rest": 14}}, "structure": {"cell": {"a": 8.529, "b": 6.189, "c": 8.615}, "sites": [["Rb", "4a", 0.2096, 0.0343, 0], ["I", "4a", 0.0046, 0.4452, 0.2792], ["O", "4a", 0.034, 0.6335, 0.9747], ["O", "4a", 0.2028, 0.3569, 0.2571], ["F", "4a", 0.0692, 0.852, 0.7052], ["F", "4a", 0.0725, 0.7412, 0.3491]], "relaxed_in": "r²SCAN", "starting_structure": "a calculated one from the Materials Project"}, "ground_state": {"method": "r²SCAN", "program": "our DFT code", "energy_above_hull_meV_per_atom": 0, "magnetic_order": "none"}, "notes_on_the_results": {"notes": ["The highest energy at which Rb 4p holds most of the states is −7.85 eV, and the next band begins 1.65 eV above that."]}, "run_times": {"this_property": ["Our DFT code, r²SCAN single point with density of states (24 atoms, 36 k-points, 441-point k-mesh for the density of states): 57 s on 16 vCPUs (AMD EPYC)."]}}